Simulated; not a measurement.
{"formula": "BaSr3Ti4O12", "space_group": "P4/mmm", "property": "lattice thermal conductivity", "of": {"temperature_K": 300}, "method": {"name": "harmonic phonons by finite displacements in r²SCAN", "program": "Our DFT code for the forces and phonopy 4.13 for the interpolation, with our own scripts for the force constants and sums", "known_error": "In our tests of r²SCAN, 11 of 136 crystals with a measured structure had an imaginary mode, and in 7 crystals whose lowest mode was at 20i to 73i cm⁻¹, VASP's lay within 9 cm⁻¹ of it."}, "notes": ["The remaining notes are on the crystal's structure and ground state.", "The gap in r²SCAN is typically 20 to 30% too narrow, by our tests."], "caution": "Some of these results are doubtful; see the notes after them.", "structure": {"cell": {"a": 3.929, "c": 15.716}, "sites": [["Ba", "1a", 0, 0, 0], ["Sr", "1b", 0, 0, 0.5], ["Sr", "2g", 0, 0, 0.2524], ["Ti", "2h", 0.5, 0.5, 0.1288], ["Ti", "2h", 0.5, 0.5, 0.3762], ["O", "1c", 0.5, 0.5, 0], ["O", "1d", 0.5, 0.5, 0.5], ["O", "2h", 0.5, 0.5, 0.2522], ["O", "4i", 0, 0.5, 0.1305], ["O", "4i", 0, 0.5, 0.3762]], "relaxed_in": "r²SCAN", "starting_structure": "a calculated one from the Materials Project"}, "values": {"conductivity_W_per_m_K": null}, "ground_state": {"method": "r²SCAN", "program": "our DFT code", "energy_above_hull_meV_per_atom": 4, "magnetic_order": "none"}, "notes_on_the_results": {"notes": ["No conductivity was calculated, since the Boltzmann equation needs every phonon to be real.", "There are imaginary modes at 5 of the 6 wavevectors that were calculated. The lowest calculated mode is 133i cm⁻¹ at Γ. It has 60% of its kinetic energy on O and 37% on Ti, and moves the atoms mostly along c. O moves furthest. So the crystal would distort at 0 K, unless zero-point motion prevents it. Heat can make such a structure stable, which harmonic phonons can't show."]}, "run_times": {"this_property": ["Our DFT code, r²SCAN single point (20 atoms, 128 k-points): 30 s on 4 vCPUs (AMD EPYC).", "Our DFT code, r²SCAN single point, 62 runs: from 13 s (20 atoms, 128 k-points) to 64 s (40 atoms, 64 k-points) on 16 vCPUs (AMD EPYC), summing to 37 min.", "Our DFT code, r²SCAN DFPT permittivity and Born charges with their ground state (20 atoms, 64 k-points, further k-points of its own for the field's response): 22 s on 16 vCPUs (AMD EPYC).", "phonopy, phonon spectrum and thermal properties from given force constants (20 atoms): 6 s on 4 vCPUs (Intel Xeon).", "phonopy, phonon density of states from given force constants (20 atoms): 2 s on 4 vCPUs (Intel Xeon).", "Together these used 10 vCPU-hours."]}}